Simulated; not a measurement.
{"formula": "Ba12RhPt5", "space_group": "C2/m", "property": "surface energy and work function", "of": {"face": "(0 0 1)", "terminations": ["3 Ba, with RhPt2 at 1.64 Å beneath it as cut", "3 Ba, with 3 Pt at 1.68 Å beneath it as cut"]}, "method": {"name": "r²SCAN+rVV10 on a slab", "program": "dft", "known_error": "In our r²SCAN tests, work functions were 0.2 eV too low on average and up to 0.7 (37 faces of 16 crystals), and five elements' mean surface energies within 21% of measurement; compounds' are untested."}, "notes": ["The surface stress is rough: in our test on one face of a metal, it went from 0.8 to 1.9 N/m with the mesh and the thickness.", "Layers, chains or molecules can stay where the learned potential left them, with forces under the limit, so the outer atoms' moves are unsure.", "The cut breaks no bond between nearest neighbours.", "The slab's two sides differ, so its energy and stress are their means, and any pair of numbers is in the order of the terminations.", "The slab is bare and stoichiometric. A learned potential (PET-OMat) chose its cut and starting positions, from which r²SCAN+rVV10 relaxed it, with its middle held. A reconstruction may have been missed, and no other thickness was tried.", "The values leave out spin–orbit coupling."], "caution": "Some of these results are doubtful; see the notes after them.", "structure": {"cell": {"a": 7.859, "b": 13.6, "c": 14.999, "beta": 100.25}, "sites": [["Ba", "4i", 0.1283, 0, 0.3872], ["Ba", "4i", 0.288, 0, 0.8885], ["Ba", "8j", 0.1282, 0.3334, 0.3861], ["Ba", "8j", 0.2012, 0.163, 0.1115], ["Rh", "2a", 0, 0, 0], ["Pt", "2d", 0, 0.5, 0.5], ["Pt", "4g", 0, 0.3333, 0], ["Pt", "4h", 0, 0.1672, 0.5]], "relaxed_in": "r²SCAN+rVV10", "starting_structure": "a calculated one from the Alexandria database", "slab": {"atoms": 18, "thickness_A": 14.8, "surface_cell": {"a": 7.85, "b": 7.85, "gamma": 120.0}}}, "values": {"mean_surface_energy_J_per_m2": 0.27, "cleavage_energy_meV_per_A2": 33.6, "work_function_eV": [2.4, 2.58], "mean_tensile_surface_stress_averaged_over_directions_N_per_m": -0.1, "outer_atoms_move_out_from_slab_middle_A": [{"Ba": -0.03}, {"Ba": -0.04}]}, "ground_state": {"method": "r²SCAN+rVV10", "program": "dft", "energy_above_hull_meV_per_atom": 1, "magnetic_order": "none"}, "notes_on_the_results": {"notes": ["Those differ slightly, which adds to the error of any difference between the runs, and can by itself fail a check."]}, "run_times": {"this_property": ["The learned potential PET-OMat, first guess at the structure, which DFT may not use (18 atoms): 8 s on 4 vCPUs (AMD EPYC).", "The learned potential PET-OMat, screening and relaxations of candidate slabs (at most 112 atoms, 16 faces): 5.2 min on 16 vCPUs (AMD EPYC).", "r²SCAN+rVV10 relaxation in a fixed cell (18 atoms, 25 k-points, cell with vacuum, 5 steps): 3.7 min on 16 vCPUs (AMD EPYC).", "r²SCAN+rVV10 single point (18 atoms, 49 k-points, cell with vacuum): 53 s on 16 vCPUs (AMD EPYC).", "r²SCAN+rVV10 single point (18 atoms, 245 k-points): 61 s on 16 vCPUs (Intel Xeon).", "Together these used 2.9 vCPU-hours."]}}